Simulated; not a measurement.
{"formula": "HgGa4As4Se", "space_group": "R3m", "property": "point defect", "of": {"defect": "Se on As's site", "site": ["As", "3a", 0, 0, 0.0503]}, "method": {"name": "r²SCAN+rVV10 supercell at one k-point, searched from several starting structures in PBEsol, corrected for its size, and set against HSE06's band edges", "program": "VASP 6.6.1, with our DFT code for the band edges and the permittivity, and pydefect 0.10.1 for the correction"}, "notes": ["Charges from +1 to −1 were calculated, in a supercell of 70 atoms whose images lie 10.7 Å apart. There, at one mean-value k-point, away from Γ, VASP relaxed 13 defect structures with PBEsol, and then, with r²SCAN+rVV10, the best at each charge that the defect held. A relaxation stops, often at its first step in the second functional, once it is predicted to gain under 4 meV more in the first or 8 meV in the second, and that gain is counted. One that runs out of steps may have up to 50 meV left. The size correction (after Kumagai and Oba) uses a static permittivity of 14.7 to 15.8 by axis. Of three sites it is on the one that is lowest at a charge of +1, by 0.01 and 0.07 eV in PBEsol. Its other charges were started only there, and on another site its levels may differ. Of the four sites that As has, only three were calculated.", "Only the nearest neighbours are listed, so longer bonds may be left out.", "The remaining notes are on the crystal's structure and ground state.", "Without spin–orbit coupling, a narrow gap in r²SCAN+rVV10 of a compound of Sb, Te, Hg or Tl can be too wide as well as too narrow.", "With spin–orbit coupling a gap in r²SCAN+rVV10 is usually too narrow, so it needn't be nearer the real one than the gap without."], "caution": "Some of these results are doubtful; see the notes after them.", "structure": {"cell": {"a": 4.026, "c": 50.365}, "sites": [["Hg", "3a", 0, 0, 0], ["Ga", "3a", 0, 0, 0.1949], ["Ga", "3a", 0, 0, 0.3992], ["Ga", "3a", 0, 0, 0.5925], ["Ga", "3a", 0, 0, 0.7971], ["As", "3a", 0, 0, 0.0503], ["As", "3a", 0, 0, 0.2436], ["As", "3a", 0, 0, 0.4479], ["As", "3a", 0, 0, 0.8457], ["Se", "3a", 0, 0, 0.6402]], "relaxed_in": "r²SCAN+rVV10", "starting_structure": "a calculated one, made by putting other elements into a structure from the Materials Project or the Crystallography Open Database and relaxing it with the learned potential PET-OMat"}, "values": {"host_band_gap_eV": 0.98, "stable_charges": [1, 0], "transition_levels": [{"charges": "+1/0", "above_valence_band_eV": 0.98, "below_conduction_band_eV": 0.0, "kind": "shallow donor"}], "formation_energy_with_fermi_level_at_valence_band_top_eV": {"+1": -0.14, "0": 0.84}, "formation_energy_with_fermi_level_in_mid_gap_eV": 0.35, "growth_for_these_energies": {"favours_the_defect": "most", "chemical_potentials_from_elements_at_0_K_eV": {"Se": -0.6, "As": 0.0}, "in_equilibrium_with": ["the phases into which the crystal would decompose, in its place", "elemental As", "elemental Hg", "solid GaAs from the Materials Project", "solid HgGa₂Se₄ from the Materials Project"]}}, "ground_state": {"method": "r²SCAN+rVV10", "program": "our DFT code", "energy_above_hull_meV_per_atom": 17, "magnetic_order": "none"}, "notes_on_the_results": {"notes": ["Aligned by the mean electrostatic potential, HSE06's valence-band top lies 0.18 eV below r²SCAN+rVV10's, and its conduction-band bottom 0.26 eV above r²SCAN+rVV10's, whose gap is 0.55 eV with the supercell's settings. These values leave out spin–orbit coupling, which narrows the ground state's gap by 0.11 eV. Unless it is said below, a deep level stays put while those edges move, so its depth changes by that edge's shift.", "The level (+1/0) is shallow: no deeper state of its electron was found by a search that began in PBEsol, and a hydrogen-like model with a calculated band mass of 0.067 free-electron masses binds it by under 0.01 eV.", "At a charge of +1, it has 3 Ga at 2.52 to 2.55 Å and 1 Hg at 2.80 Å, where As had 3 Ga at 2.45 Å and 1 Hg at 2.53 Å.", "These energies put the crystal 17 meV per atom above its competing phases of other formulas, which is within the functional's error, so it is taken as level with them, which narrows the chemical potentials' range or fixes them.", "At a charge of −1 the extra electrons spread widely from each of the search's usual starting structures that settled in PBEsol, whose conduction band lies too low. So four distorted starting structures were relaxed again at a k-point where that band lies 0.50 eV higher. The lowest structure that kept those electrons localised was relaxed in r²SCAN+rVV10 at the usual k-point, and kept them there too.", "With the Fermi level at the valence-band top, the formation energy is 2.65 eV at a charge of −1. By these runs that charge is never stable, and in a larger cell the defect may not keep it.", "With the Fermi level less than 0.14 eV above the valence-band top its energy is below zero, so it would form until it had pushed the Fermi level back."], "on_the_method": {"known_error": "This sort of defect wasn't checked systematically, but donors' levels deeper than 0.1 eV were 0.4 eV from measured ones on average, and anion vacancies' 0.6 eV; formation energies were 0.5 eV off for Schottky and Frenkel pairs, nearly all in halides, and a like calculation of neutral oxygen vacancies was 0.8 eV off."}}, "run_times": {"this_property": ["Our DFT code, r²SCAN single point, 2 runs (10 atoms): 11 s (49 k-points) and 15 s (196 k-points) on 4 vCPUs (AMD EPYC).", "Our DFT code, r²SCAN single point with band energies (10 atoms, 121 k-points, bands at 88 k-points): 20 s on 16 vCPUs (AMD EPYC).", "Our DFT code, r²SCAN single point with band energies (10 atoms, 121 k-points, bands at 3 k-points): 15 s on 4 vCPUs (AMD EPYC).", "Our DFT code, HSE06 single point (10 atoms, 100 k-points): 1.9 min on 16 vCPUs (AMD EPYC).", "Our DFT code, r²SCAN single point with band energies (10 atoms, 100 k-points, bands at 4 k-points): 12 s on 4 vCPUs (AMD EPYC).", "Our DFT code, r²SCAN DFPT Γ-point phonons, permittivity and Born charges with their ground state (10 atoms, 196 k-points, further k-points of its own for the field's response): 3.1 min on 16 vCPUs (AMD EPYC).", "pydefect, finite-size charge corrections, 13 runs: 2 to 3 s each on 4 vCPUs (AMD EPYC), summing to 35 s.", "Its runs, timed or not, include those on the perfect crystal, and any on an element, but not those behind its hull of competing phases."]}}